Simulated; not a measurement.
{"formula": "U3Si2C2", "space_group": "I4/mmm", "property": "Bader charges", "method": {"name": "r²SCAN, with Bader's analysis of the density", "program": "our DFT code", "known_error": "In our tests on over 100 crystals, our DFT code's and VASP's mean charges of an element differed by 0.01 e in the median, and by about 0.3 e at most, in perchlorates, where our DFT code's match a calculation with all the electrons."}, "notes": ["Sites are numbered by element in the order of the structure's list, and are given only where an element's atoms differ by 0.05 e or more.", "A Bader charge is not an oxidation state: in a salt it's usually smaller, and in an alloy it also counts how the atoms share the space.", "Our own script averages the atoms' charges, and gives any maximum of the density on a bond between two like atoms of a non-metal or metalloid to those atoms.", "Electrons between the atoms, as in an electride, count as an atom's unless the density has a maximum there.", "The values leave out spin–orbit coupling.", "The remaining notes are on the crystal's structure and ground state.", "A partly filled 5f shell has several states in r²SCAN, and a calculation can end in one that is up to 0.1 eV per atom above the lowest, with another gap and another ranking of the magnetic orders. In our tests, r²SCAN's volumes for metals with moments on uranium ran from 4% too small to 7% too large. In our tests against measurement, r²SCAN bound uranium's carbides too weakly, by 0.05 to 0.3 eV per atom, and most where they have least carbon.", "DFT can miss strong correlation in the 5f bands of uranium, so the real states at the Fermi level may be quite different.", "r²SCAN can give a metal moments that are too large, or that the real one lacks, and can choose the wrong order."], "caution": "The crystal's structure or ground state is in some doubt; see the notes after the results.", "structure": {"cell": {"a": 3.637, "c": 18.007}, "sites": [["U", "2a", 0, 0, 0], ["U", "4e", 0, 0, 0.1793], ["Si", "4e", 0, 0, 0.41], ["C", "4e", 0, 0, 0.3049]], "relaxed_in": "r²SCAN", "starting_structure": "a calculated one from the Materials Project"}, "values": {"mean_charges_e": {"U": 1.5, "Si": -0.18, "C": -2.07}, "charges_of_unlike_sites_e": {"U1": 1.12, "U2": 1.69}, "mean_basin_volumes_Å3": {"U": 19.2, "Si": 17.2, "C": 13.5}}, "ground_state": {"method": "r²SCAN", "program": "our DFT code", "energy_above_hull_meV_per_atom": 0, "magnetic_order": "ferrimagnetic"}, "notes_on_the_results": {"notes": ["The remaining notes are on the crystal's structure and ground state.", "The ground state's moments on uranium are the spins alone, without the orbital moments that spin–orbit coupling brings. The real moments on uranium, and their order, may be quite different, and in many such metals they vanish.", "A distortion to a lower symmetry strains the crystal by up to 2.0%, which is averaged out in the structure that is given.", "Spin–orbit coupling takes the ground state's density of states at the Fermi level from 0.55 to 0.71 per eV per atom. So large a change may come from a sharp peak, and is then unreliable."]}, "run_times": {"this_property": ["Our DFT code, r²SCAN single point with Bader charges (14 atoms, 392 k-points, spin-polarised): 89 s on 16 vCPUs (AMD EPYC)."]}}